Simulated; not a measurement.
{"formula": "LaMnCuGe2", "space_group": "I-4m2", "property": "magnetic ground state among collinear orders", "method": {"name": "r²SCAN", "program": "dft", "known_error": "On metals of V to Ni other than oxides and halides in our tests, it told rightly whether a magnet has a net moment or is an antiferromagnet in 82 of 96, made strong magnets' net moments 14% too large on average, and gave moments to 13 of 22 that have no magnetic order. Its competing phases and elements may have used any of our builds. Put on one zero, their energies agreed within 0.13 meV per atom in nine of ten, but about one magnetic run in fifty ended in another state."}, "notes": ["The moments are spins alone, and a site's is that within a sphere whose radius is about 0.4 of its atom's shortest bond.", "Moments that are too large can reverse the polarisation's sign, as they do in iron.", "In our tests r²SCAN made most magnetic metals' net moments too large, a few by over half. A weak moment can be several times too large, and even a large one may not be real."], "caution": "Some of these results are doubtful; see the notes after them.", "values": {"magnetic_order": "ferromagnetic", "kind_of_order_is_decided_in_this_method": true, "net_moment_μB_per_formula_unit": 4.02, "magnetisation_T": 0.49, "site_moments_μB": {"La": 0.06, "Mn": 3.72, "Cu": 0.04, "Ge": -0.05}, "spin_polarisation_at_fermi_level_percent": -34, "list_of_orders": [{"order": "parallel spins", "energy_meV_per_magnetic_atom": 0}, {"order": "spins opposed in none of the Mn–Mn pairs at 4.23 Å and half at 6.08 Å", "energy_meV_per_magnetic_atom": 50}, {"order": "spins opposed in all of the Mn–Mn pairs at 4.23 Å and half at 6.08 Å", "energy_meV_per_magnetic_atom": 73}, {"order": "spins opposed in half of the Mn–Mn pairs at 4.23 Å and half at 6.08 Å", "energy_meV_per_magnetic_atom": 108}]}, "structure": {"cell": {"a": 4.232, "c": 10.58}, "sites": [["La", "2a", 0, 0, 0], ["Mn", "2c", 0, 0.5, 0.25], ["Cu", "2d", 0, 0.5, 0.75], ["Ge", "4e", 0, 0, 0.378]], "relaxed_in": "r²SCAN", "starting_structure": "a calculated one from the Materials Project"}, "ground_state": {"method": "r²SCAN", "program": "dft", "energy_above_hull_meV_per_atom": 20}, "notes_on_the_results": {"notes": ["By their coarse meshes of k-points, the list's energies can be several meV off.", "The polarisation is averaged over about 0.1 eV, and is negative since it favours the minority spin.", "This is the lowest state found from five collinear starts. The list's distances and energies, per Mn, are from rougher runs with fewer k-points, on the structure relaxed from parallel spins. With the two compared states relaxed and with the full k-points, the best other state of short period (spins opposed in all of the pairs at 4.23 Å and half at 6.08 Å) lies 71 meV per Mn higher. An order that turns over less often, as with two layers up and two down, or unevenly, as with one spin in four, lies closer to parallel spins, at +40 meV per Mn with the full k-points, but isn't counted as the best other state. The list leaves out further states, from +111 up."]}}